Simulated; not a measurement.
{"formula": "Na8SnSb4", "space_group": "Fd-3m", "property": "refractive index and optical absorption", "method": {"name": "r²SCAN+rVV10 by independent particles, moved to HSE06's gap, without excitons, local fields, phonons or spin–orbit coupling", "program": "dft", "known_error": "In our tests on 54 crystals with direct gaps over 1.2 eV, it missed the refractive index measured below the gap by 3% on average, while Abbe numbers were about a quarter too high, and absorption near the edge was often only half the measured."}, "notes": ["The remaining notes are on the crystal's structure and ground state.", "With spin–orbit coupling a gap in r²SCAN+rVV10 is usually too narrow, so it needn't be nearer the real one than the gap without."], "caution": "Some of these results are doubtful; see the notes after them.", "values": {"refractive_index_at_long_wavelengths": 2.78, "electronic_permittivity": 7.74, "refractive_index_at_589_nm": 3.21, "abbe_number": null, "onset_of_direct_absorption_at_1_per_μm_eV": 0.83, "onset_above_band_gap_eV": 0.04, "onset_of_direct_absorption_at_10_per_μm_eV": 2.3, "direct_absorption_at_589_nm_per_μm": 7.3, "efficiency_of_an_ideal_solar_cell_0.5_μm_thick_by_direct_absorption_percent": 23.2}, "structure": {"origin_choice": 2, "cell": {"a": 14.717}, "sites": [["Na", "16c", 0, 0, 0], ["Na", "48f", 0.3963, 0.125, 0.125], ["Sn", "8a", 0.125, 0.125, 0.125], ["Sb", "32e", 0.2366, 0.2366, 0.2366]], "relaxed_in": "r²SCAN+rVV10", "starting_structure": "a measured one from the Crystallography Open Database"}, "ground_state": {"method": "r²SCAN+rVV10", "program": "dft", "energy_above_hull_meV_per_atom": 0, "magnetic_order": "none"}, "notes_on_the_results": {"notes": ["Every transition is moved up by 0.33 eV, which makes the least direct gap 0.81 eV, as in HSE06. That is also its band gap, to within 0.02 eV.", "The transition across r²SCAN+rVV10's least direct gap, at Γ, is allowed: its Kane energy 2|p|²/m is 1.65 eV, as a mean over polarisations. That is summed over the 3 transitions within about 0.03 eV of the lowest.", "Up to 8 eV, the mean ε₂, smoothed by 0.1 eV, has peaks of 1.2 at 1.0 eV, 15 at 3.9 eV and 13 at 4.5 eV.", "Light of 589 nm lies above the direct gap, so the index there is the real part of a complex one, which we haven't tested and which can change fast with the wavelength. The index rises by 0.2871 from 656 to 486 nm, for an Abbe number of 7.7, which doesn't count, since the crystal absorbs at or near those wavelengths.", "Sunlight (AM1.5G) offers 55.3 mA/cm² above the band gap of 0.79 eV, of which a film 500 nm thick on a mirror, with no reflection at its front, absorbs 50.2. With only the radiative loss of a perfect absorber with that gap, a film's efficiency would be 23.2%.", "Spin–orbit coupling, which is left out, narrows the least direct gap by 0.19 eV, and may move the onsets by as much. The absorption at 589 nm could then be much stronger.", "The onsets share the error of HSE06's gap. In our tests on 27 semiconductors to which it gave under 1 eV, HSE06 missed the measured gap by 0.2 eV on average.", "The remaining notes are on the crystal's structure and ground state.", "The ground state's band edges weren't searched for again with spin–orbit coupling, so its gap with that may be too wide.", "In r²SCAN+rVV10, a gap as narrow as this crystal's is often half the real one, or less."]}, "run_times": {"this_property": ["HSE06 single point with band energies (26 atoms, 3×3×3 k-mesh, bands at 4 k-points): 35 s on 32 vCPUs (AMD EPYC).", "r²SCAN+rVV10 single point with independent-particle optics, 2 runs (26 atoms, 4×4×4 k-mesh): 22 s (1 k-point for the optics, 34 empty bands) and 6.3 min (139 empty bands, k·p interpolation between the k-points) on 16 vCPUs (AMD EPYC).", "Together these used 2.1 vCPU-hours."]}}